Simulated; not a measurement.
{"formula": "SnSe", "space_group": "Fmm2", "property": "band gap", "method": {"name": "HSE06, without phonons or spin–orbit coupling, but for the values that name the coupling", "program": "dft", "known_error": "In our tests HSE06 closed several narrow gaps, of up to 0.3 eV, and an optical one of 0.75 eV. A zero can also be false where the real crystal has a lower symmetry."}, "notes": ["The calculation keeps the crystal's symmetry, so it could miss a gap that needs orbitals or charges to order, or atoms to pair."], "caution": "The crystal's structure or ground state is in some doubt; see the notes after the results.", "values": {"band_gap_eV": 0.0, "band_gap_with_spin_orbit_eV": 0.0}, "measured": ["Measured on SnSe (orthorhombic GeS type, Pnma): band gap 0.9 eV.", "Measured on SnSe (orthorhombic layered (GeS type), Pnma): band gap 0.8 eV (single crystal, 300 K, optical reflectance).", "Measured on SnSe (phase not stated): band gap 0.9 eV (indirect, bulk)."], "structure": {"cell": {"a": 5.993, "b": 12.745, "c": 6.024}, "sites": [["Sn", "8c", 0, 0.1387, 0], ["Se", "8c", 0, 0.1488, 0.4751]], "relaxed_in": "r²SCAN+rVV10", "starting_structure": "a calculated one from the Alexandria database"}, "ground_state": {"method": "r²SCAN+rVV10", "program": "dft", "energy_above_hull_meV_per_atom": 68, "band_gap_eV": 0.0, "band_gap_with_spin_orbit_eV": 0.0, "magnetic_order": "none"}, "notes_on_the_results": {"notes": ["The bands touch, cross or nearly do, so any gap is under 0.05 eV.", "The band edges aren't followed once the gap has closed, so how far the bands overlap or have crossed is unknown.", "When HSE06 is made self-consistent with spin–orbit coupling, any gap is still under 0.05 eV.", "The remaining notes are on the crystal's structure and ground state.", "The crystal lies 68 meV per atom above another structure of this formula, one from the Materials Project in space group Pnma."]}, "run_times": {"this_property": ["HSE06 single point with band energies (4 atoms, 147 k-points, bands at 11 k-points): 22 s on 16 vCPUs (AMD EPYC).", "HSE06+SOC single point with band energies (4 atoms, 147 k-points, bands at 3 k-points): 2.3 min on 16 vCPUs (AMD EPYC).", "Together these used 42 vCPU-minutes."]}}